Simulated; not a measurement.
{"formula": "Ba5Re3O15Cl", "space_group": "P6_3cm", "property": "point defect", "of": {"defect": "interstitial Re"}, "method": {"name": "r²SCAN supercell at one k-point, searched from several starting structures in PBEsol, corrected for its size, and set against HSE06's band edges", "program": "VASP 6.6.1, with our DFT code for the band edges and the permittivity, and pydefect 0.10.1 for the correction"}, "notes": ["Charges from +5 to −1 were calculated, in a supercell of 96 atoms whose images lie 11.0 Å apart. There, at one mean-value k-point, away from Γ, VASP relaxed 18 defect structures with PBEsol, and then, with r²SCAN, the best at each charge that the defect held. A relaxation stops, often at its first step in the second functional, once it is predicted to gain under 4 meV more in the first or 8 meV in the second, and that gain is counted. One that runs out of steps may have up to 50 meV left. The size correction (after Kumagai and Oba) uses a static permittivity of 10.9 to 12.0 by axis.", "The band edges are HSE06's, by our DFT code, 4.1 eV apart. Aligned by the mean electrostatic potential, HSE06's valence-band top lies 0.75 eV below r²SCAN's, and its conduction-band bottom 0.34 eV above r²SCAN's, whose gap is 3.01 eV with the supercell's settings. These values leave out spin–orbit coupling, which narrows the ground state's gap by 0.03 eV. Unless it is said below, a deep level stays put while those edges move, so its depth changes by that edge's shift.", "Each charge's spin was chosen at a k-point that splits degenerate levels, and in PBEsol unless another came close there, so a higher one may be the true one. Only its likeliest places were calculated, so a lower one may have been missed. Only the nearest neighbours are listed, so longer bonds may be left out.", "The remaining notes are on the crystal's structure and ground state.", "The gap in r²SCAN is typically 20 to 30% too narrow, by our tests."], "caution": "Some of these results are doubtful; see the notes after them.", "values": {"stable_charges": null, "transition_levels": null, "formation_energy_with_fermi_level_at_valence_band_top_eV": null, "formation_energy_with_fermi_level_in_mid_gap_eV": null}, "structure": {"cell": {"a": 10.963, "c": 7.811}, "sites": [["Ba", "4b", "1/3", "2/3", 0], ["Ba", "6c", 0.2632, 0, 0.2396], ["Re", "6c", 0.3916, 0, 0.7946], ["O", "6c", 0.2965, 0, 0.6165], ["O", "12d", 0.1304, 0.5527, 0.2551], ["O", "12d", 0.1316, 0.3897, 0.9353], ["Cl", "2a", 0, 0, 0.4565]], "relaxed_in": "r²SCAN", "starting_structure": "a calculated one from the Materials Project"}, "ground_state": {"method": "r²SCAN", "program": "our DFT code", "energy_above_hull_meV_per_atom": 0, "magnetic_order": "none"}, "notes_on_the_results": {"notes": ["The defect's levels aren't settled, since at a charge of +5 and −1 a run didn't finish or didn't settle.", "The study goes on without counting those runs of the defect, so none of the numbers below is settled. That leaves no calculated state at a charge of +5 and −1, though one there may be stable. It may lie far lower, so any formation energy below may be far too high, and any charge beyond those that were calculated is a guess. As the Fermi level rises through the gap, the defect's charge goes from +4 to +3, then +2, then +1, then 0. (+4/+3) lies 1.10 eV above the valence-band top and 3.00 eV below the conduction-band bottom. (+3/+2) lies 1.77 eV above the valence-band top and 2.33 eV below the conduction-band bottom. (+2/+1) lies 2.13 eV above the valence-band top and 1.97 eV below the conduction-band bottom. (+1/0) lies 3.39 eV above the valence-band top and 0.71 eV below the conduction-band bottom.", "At a charge of +3, it has 3 O at 1.85 to 2.10 Å and 2 Cl at 2.43 to 2.49 Å, and one Cl atom has moved 1.2 Å towards it. At a charge of +2, with three unpaired electrons and 81% of the atoms' spin on one Re, it has 3 O at 1.94 to 2.05 Å and 1 Cl at 2.37 Å, and 2 O atoms have moved 0.8 Å off their sites. At a charge of +4, with one unpaired electron and 66% of the atoms' spin on one Re, it has 3 O at 1.78 to 2.01 Å and 2 Cl at 2.41 to 2.46 Å, and one Cl atom has moved 1.2 Å towards it. At a charge of +1, with two unpaired electrons and 78% of the atoms' spin on one Re, it has 3 O at 1.96 to 2.06 Å and 1 Cl at 2.40 Å, and 3 O atoms have moved 0.6 to 0.8 Å off their sites. At a charge of 0, with one unpaired electron and 59% of the atoms' spin on one Re, it has 3 O at 1.96 to 2.00 Å and 1 Cl at 2.39 Å, and 3 O atoms have moved 0.6 to 0.8 Å off their sites.", "Formation energy, not settled: 4.08 eV with the Fermi level in mid-gap (−2.89 eV at the valence-band top and 5.49 eV at the conduction-band bottom), under the conditions of growth that favour the defect most, with a chemical potential, counted from the element at 0 K, of 0.00 eV for Re, in equilibrium with elemental Re. Under the conditions that favour it least, it costs 6.75 eV more. Where the energy is below zero, the defect would form until it had moved the Fermi level.", "At a charge of +1 the defect can capture a hole from the valence-band top, which frees 2.13 eV. Its luminescence isn't settled, since its levels aren't, so these numbers are only for information. The atoms then move, by 4.3 amu^½ Å in mass-weighted distance, and give 0.68 eV to phonons, so the emission peaks at 1.44 eV. Of that relaxation, 0.25 eV is the correction for the cell's size, mostly for the ions' polarisation beyond it. The motion and its forces are only those within the cell. By the forces that set off that motion, the phonons' mean energy is 53 meV, and so the Huang–Rhys factor is 13. That makes the band 0.45 eV wide at half its height in the cold, and 0.51 eV at 300 K. The two states' parabolas cross 0.77 eV up, which is the classical barrier to capture without light. Any error in HSE06's gap passes into these energies.", "At a charge of +5, +1 and −1 at least one starting structure didn't settle, or rearranged the whole cell, and is left out. Where Re has a partly filled d or f shell, its levels are less sure, since r²SCAN misplaces such a shell. The spin isn't settled, since with one unpaired electron the charge of +2 lies only about 0.08 eV higher than with three."], "on_the_method": {"known_error": "This sort of defect wasn't checked systematically, but donors' levels deeper than 0.1 eV were 0.4 eV from measured ones on average, and anion vacancies' 0.6 eV; formation energies were 0.5 eV off for Schottky and Frenkel pairs, nearly all in halides, and a like calculation of neutral oxygen vacancies was 0.8 eV off."}}, "run_times": {"this_property": ["Our DFT code, r²SCAN single point (48 atoms, 3×3×3 k-mesh): 29 s on 4 vCPUs (AMD EPYC 9R45).", "Our DFT code, HSE06 single point with band energies (48 atoms, 12 k-points, bands at 1 k-point): 3.5 min on 32 vCPUs (Intel Xeon).", "Our DFT code, r²SCAN single point with band energies (48 atoms, 36 k-points, bands at 4 k-points): 27 s on 16 vCPUs (Intel Xeon).", "Our DFT code, r²SCAN DFPT Γ-point phonons, permittivity and Born charges with their ground state (48 atoms, 3×3×3 k-mesh, further k-points of its own for the field's response): 11 s on one H100 GPU.", "pydefect, finite-size charge corrections, 19 runs: 2 to 4 s each on 4 vCPUs (AMD EPYC), summing to 47 s.", "Its runs, timed or not, include those on the perfect crystal, and any on an element, but not those behind its hull of competing phases."]}}